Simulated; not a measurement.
{"material": "amorphous Sb₄₈In₂₀Se₃₂", "family": "infrared chalcogenide glasses", "design": {"base": "Sb", "second": "In", "second_percent": 20, "third": "Se", "third_percent": 32, "fourth": null, "fourth_percent": 0}, "nominal_atomic_percent": {"In": 20.0, "Sb": 48.0, "Se": 32.0}, "method": "One cell of this glass, which learned potentials quenched from the melt and DFT then relaxed. One cell's values scatter about the glass's. The melts were cooled under a load, which was chosen to bring six trial glasses near their measured densities. So fast a quench leaves more disorder than a real glass has, and the composition may really crystallise or unmix. The cells were relaxed in r²SCAN+rVV10 at one k-point, without spin, first by VASP and then more tightly by our DFT code, which moved this cell's atoms by up to 0.39 Å. The density, the neighbours, the spectrum and HSE06's levels are our DFT code's, of the cells as it left them. The moduli, the formation energy and any dielectric constant are VASP's, of the cells as VASP had left them. A cell counts as relaxed if no force is over 0.15 eV/Å. A learned potential proposes how the ions follow a strain or a field, and directions in which it slides are pinned. That can leave one cell's modulus a fifth too high. The moduli are Voigt's averages, an upper bound. Neighbours are counted within 0.4 Å of the sum of their covalent radii but not across four-membered rings, and their means are over the atoms. The mean bond length averages each kind of bond's median. The formation energy is from the elements' crystals and molecules, whose runs had their own cutoff and k-meshes, with no correction. The electrons' responses are plain r²SCAN's. The spectrum is our DFT code's, of independent electrons on a 2×2×2 mesh, with the empty bands raised by HSE06's shift. Tauc's line is fitted where α is 100,000 to 400,000 per cm. The index is at 1550 nm, from that spectrum alone. The index leaves out the defects' absorption, below the Tauc gap or under 0.25 eV in r²SCAN. A nearly gapless cell's index can be a fifth from the others'. In plain r²SCAN this cell's gap is 0.26 eV at Γ, but 0.03 eV on the spectrum's mesh, so a gap at Γ overstates its band gap.", "check_against_measurements": {"summary": "Against measurements on chalcogenide films and glasses, this method's mean error, and its root-mean-square error in a change, were: density 3% low and 4% (32 cases, and 1 with no value); Young's modulus 14% low and 20% (32 cases); index 7% high and 11% (18 cases); dielectric constant κ 4% high and 24% (8 cases, and 2 with no value); Tauc gap 22% low and 29% (27 cases). Over amorphous materials of all sorts, they were 1% high and 2% for 50 bond lengths, and 1% high and 13% for 53 coordination numbers. Between like materials the Tauc gap did no better than predicting no change. There were too few cases to judge dielectric constant κ. No formation energy or thermal conductivity was compared. The check didn't have our DFT code's relaxation, spectra and levels, so the errors with those are untested.", "properties": {"density": {"bar": "met", "least_change_taken_as_resolved": "10%"}, "Young's modulus": {"bar": "missed, with an error in a change of 20%, against a bar of 13% and 44% for predicting no change", "least_change_taken_as_resolved": "22%"}, "refractive index": {"bar": "missed, with an error in a change of 11%, against a bar of 3.5% and 22% for predicting no change", "least_change_taken_as_resolved": "13%"}, "mean bond length": {"bar": "missed, with an error in a change of 2.7% among films, against a bar of 2% and 22% for predicting no change", "least_change_taken_as_resolved": "4%"}, "mean coordination number": {"bar": "missed, with an error in a change of 13% (15% among films), against a bar of 10% and 69% for predicting no change", "least_change_taken_as_resolved": "17%"}}, "failed": {"Tauc gap, between like materials": "an error in a change of 29%, against a bar of 9% and 24% for predicting no change"}}, "atoms_in_the_cell": {"In": 20, "Sb": 48, "Se": 32}, "density_g_per_cm3": 5.824, "youngs_modulus_gpa": null, "mean_coordination": 3.2, "mean_bond_length_angstrom": 2.785, "formation_energy_ev_per_atom": -0.165, "refractive_index": 4.765, "bulk_modulus_gpa": null, "shear_modulus_gpa": null, "hse06_gap_between_levels_at_gamma_ev": 0.352, "failures": ["It gave no response to a field. As VASP had left it, its gap in r²SCAN is under 0.25 eV, which is too narrow for a finite field."], "structure_from_the_learned_potential": {"cubic_cell_side_angstrom": 14.251, "positions_angstrom": {"In": [[9.828, 2.449, 7.662], [7.516, 7.28, 9.14], [6.027, 13.62, 10.9], [3.328, 12.003, 6.756], [3.114, 4.057, 3.602], [11.219, 7.907, 8.52], [13.462, 9.07, 13.362], [9.265, 3.197, 4.149], [13.328, 2.087, 6.096], [9.843, 0.2, 0.73], [8.901, 10.783, 9.922], [6.591, 9.544, 12.539], [5.548, 8.759, 6.245], [2.606, 2.947, 7.006], [13.389, 10.104, 6.652], [0.698, 7.769, 9.289], [6.285, 1.255, 6.708], [0.031, 3.039, 11.792], [7.651, 7.458, 3.056], [4.679, 6.433, 0.938]], "Sb": [[11.509, 5.708, 12.107], [12.88, 13.591, 5.85], [11.347, 6.912, 4.871], [1.544, 0.066, 3.53], [11.312, 11.775, 3.343], [12.919, 2.052, 1.573], [2.402, 0.564, 9.635], [0.075, 11.0, 9.369], [12.313, 9.024, 3.087], [2.917, 9.107, 7.933], [0.8, 7.434, 2.266], [11.829, 11.703, 10.624], [2.737, 5.787, 12.219], [6.102, 4.564, 13.605], [11.297, 7.827, 0.648], [9.474, 3.118, 10.499], [8.368, 8.511, 0.549], [4.771, 1.884, 2.835], [8.949, 10.761, 5.196], [6.406, 13.394, 2.534], [4.3, 9.451, 10.493], [1.368, 11.845, 12.183], [10.584, 10.582, 7.56], [3.953, 2.065, 0.103], [2.327, 8.288, 4.649], [12.055, 4.963, 1.372], [1.548, 0.568, 0.66], [1.119, 10.853, 4.616], [13.487, 13.209, 2.031], [0.712, 10.748, 1.711], [0.762, 13.217, 7.768], [2.164, 8.664, 12.494], [2.933, 12.217, 0.594], [10.486, 13.851, 7.371], [4.047, 2.817, 10.985], [9.953, 3.815, 13.695], [12.941, 11.923, 13.274], [5.21, 6.713, 10.933], [6.593, 12.033, 6.475], [4.771, 9.356, 3.506], [5.548, 13.996, 13.941], [4.035, 12.119, 3.578], [6.999, 3.45, 1.949], [4.256, 9.191, 0.191], [10.031, 11.618, 0.775], [11.907, 0.136, 9.784], [13.611, 5.485, 3.81], [3.856, 6.161, 8.406]], "Se": [[7.681, 3.393, 6.303], [10.724, 1.25, 3.088], [6.041, 6.301, 6.993], [8.807, 8.51, 11.235], [6.59, 9.872, 8.55], [3.806, 12.588, 10.056], [5.725, 5.718, 3.32], [13.453, 7.391, 7.094], [0.385, 2.715, 8.262], [8.267, 6.049, 13.545], [6.472, 1.926, 10.939], [7.665, 11.078, 1.922], [12.783, 8.204, 10.764], [9.694, 0.588, 11.104], [9.722, 5.623, 3.147], [2.469, 5.223, 5.791], [7.667, 1.445, 14.23], [11.388, 3.806, 5.975], [7.304, 13.686, 8.431], [11.739, 1.527, 13.554], [4.69, 3.543, 8.557], [0.708, 2.49, 3.992], [3.81, 0.777, 6.131], [13.731, 5.366, 13.513], [12.024, 3.905, 10.242], [2.288, 5.293, 1.433], [0.95, 0.212, 11.742], [9.596, 5.922, 8.488], [7.67, 14.0, 4.957], [8.309, 8.277, 5.459], [7.756, 11.975, 12.013], [1.322, 5.289, 10.124]]}}, "structure_relaxed_by_dft": {"cubic_cell_side_angstrom": 14.489, "positions_angstrom": {"In": [[10.081, 2.46, 7.861], [7.908, 7.897, 9.005], [5.702, 13.673, 11.63], [4.217, 12.451, 6.681], [3.037, 3.942, 3.65], [11.675, 7.975, 8.521], [13.586, 9.362, 13.449], [9.9, 3.574, 4.585], [13.758, 2.094, 6.229], [9.953, 0.461, 0.874], [9.087, 11.037, 10.599], [6.651, 9.768, 13.079], [5.271, 9.385, 6.525], [2.98, 3.037, 7.199], [13.823, 9.82, 6.475], [0.757, 7.509, 9.516], [6.743, 1.258, 6.439], [14.469, 2.953, 12.263], [7.586, 7.574, 3.255], [4.698, 6.504, 1.191]], "Sb": [[11.689, 5.734, 12.146], [13.188, 13.857, 6.038], [11.508, 7.446, 4.755], [1.452, 0.092, 3.195], [11.468, 12.118, 3.339], [12.978, 2.309, 1.673], [2.538, 0.388, 9.452], [0.575, 11.081, 8.811], [12.384, 9.394, 2.728], [2.842, 9.341, 8.762], [0.962, 7.503, 2.409], [11.882, 11.628, 10.38], [2.89, 5.483, 12.602], [6.212, 4.673, 14.147], [11.34, 8.106, 0.378], [9.58, 2.987, 10.751], [8.366, 8.699, 0.77], [4.739, 1.899, 2.693], [9.487, 10.635, 5.2], [6.39, 13.649, 2.564], [3.997, 9.409, 11.444], [1.039, 11.965, 11.939], [11.248, 10.612, 7.428], [3.977, 1.682, 14.404], [2.61, 8.437, 4.63], [12.147, 5.279, 1.328], [1.267, 0.788, 0.381], [1.17, 10.935, 4.599], [13.571, 13.414, 1.781], [0.485, 10.825, 1.725], [1.331, 13.307, 7.243], [2.019, 8.368, 13.342], [2.226, 12.54, 0.096], [10.653, 14.086, 7.387], [4.088, 2.646, 11.28], [10.058, 4.0, 13.819], [12.866, 12.156, 13.065], [5.159, 6.727, 11.314], [7.323, 12.265, 6.438], [4.907, 9.765, 3.448], [4.894, 13.473, 14.365], [4.045, 12.423, 3.676], [7.163, 3.313, 1.997], [4.288, 9.256, 0.461], [10.068, 12.111, 0.825], [11.871, 14.433, 9.947], [13.701, 5.787, 3.901], [3.946, 6.139, 8.807]], "Se": [[7.975, 3.552, 6.406], [10.931, 1.534, 3.235], [6.039, 6.86, 7.417], [8.56, 8.585, 11.536], [7.244, 10.468, 8.713], [4.033, 12.723, 9.922], [5.566, 6.042, 3.626], [13.912, 7.172, 7.234], [0.694, 2.654, 8.335], [8.28, 6.257, 14.107], [6.453, 1.64, 11.198], [7.791, 11.426, 1.97], [13.15, 8.403, 10.794], [9.715, 0.462, 11.327], [9.852, 5.891, 3.299], [2.692, 5.194, 5.836], [7.642, 1.385, 0.249], [11.848, 3.937, 6.381], [7.498, 14.067, 8.344], [11.764, 1.802, 13.858], [4.927, 3.699, 8.908], [0.643, 2.526, 3.941], [4.184, 1.014, 6.061], [13.815, 5.498, 13.719], [12.17, 3.669, 10.501], [2.255, 5.333, 1.534], [0.763, 14.487, 11.328], [9.834, 6.207, 8.737], [8.072, 14.299, 4.675], [8.116, 8.498, 5.638], [7.727, 12.185, 12.542], [1.405, 5.115, 10.488]]}}, "structure_as_vasp_had_left_it": {"cubic_cell_side_angstrom": 14.47, "positions_angstrom": {"In": [[10.04, 2.493, 7.851], [7.691, 7.705, 9.267], [5.71, 13.695, 11.577], [4.122, 12.419, 6.695], [3.096, 3.944, 3.644], [11.556, 7.94, 8.518], [13.597, 9.335, 13.413], [9.833, 3.524, 4.54], [13.697, 2.107, 6.216], [9.97, 0.432, 0.783], [9.071, 11.049, 10.459], [6.71, 9.801, 13.049], [5.407, 9.325, 6.5], [2.907, 3.031, 7.204], [13.775, 9.818, 6.483], [0.752, 7.54, 9.498], [6.681, 1.252, 6.519], [0.02, 2.976, 12.291], [7.579, 7.553, 3.274], [4.722, 6.491, 1.135]], "Sb": [[11.69, 5.745, 12.094], [13.098, 13.848, 6.004], [11.5, 7.393, 4.765], [1.459, 0.063, 3.239], [11.389, 12.128, 3.326], [12.985, 2.26, 1.71], [2.469, 0.431, 9.463], [0.525, 11.083, 8.84], [12.317, 9.403, 2.756], [2.844, 9.382, 8.683], [1.052, 7.483, 2.345], [11.909, 11.651, 10.35], [2.99, 5.486, 12.569], [6.234, 4.65, 14.055], [11.328, 8.101, 0.389], [9.591, 2.992, 10.782], [8.373, 8.644, 0.771], [4.794, 1.882, 2.717], [9.378, 10.655, 5.206], [6.417, 13.618, 2.547], [4.04, 9.487, 11.359], [1.08, 11.969, 11.998], [11.166, 10.601, 7.419], [3.976, 1.73, 14.419], [2.641, 8.386, 4.631], [12.163, 5.294, 1.323], [1.288, 0.748, 0.421], [1.185, 10.881, 4.595], [13.556, 13.379, 1.792], [0.433, 10.728, 1.754], [1.237, 13.328, 7.264], [2.095, 8.372, 13.262], [2.284, 12.467, 0.196], [10.589, 14.076, 7.4], [4.102, 2.691, 11.249], [10.086, 3.976, 13.789], [12.856, 12.142, 13.065], [5.216, 6.826, 11.155], [7.225, 12.258, 6.543], [4.948, 9.733, 3.471], [4.923, 13.51, 14.331], [4.057, 12.404, 3.657], [7.196, 3.319, 1.949], [4.322, 9.274, 0.447], [10.084, 12.058, 0.745], [11.915, 14.463, 9.911], [13.738, 5.789, 3.86], [3.898, 6.173, 8.687]], "Se": [[7.917, 3.553, 6.397], [10.877, 1.472, 3.21], [6.027, 6.765, 7.301], [8.727, 8.668, 11.609], [7.04, 10.304, 8.786], [3.986, 12.752, 9.891], [5.56, 5.969, 3.587], [13.832, 7.156, 7.235], [0.613, 2.689, 8.36], [8.283, 6.259, 13.994], [6.473, 1.696, 11.134], [7.775, 11.403, 1.865], [13.092, 8.414, 10.766], [9.763, 0.457, 11.332], [9.852, 5.862, 3.273], [2.6, 5.193, 5.823], [7.649, 1.39, 0.183], [11.789, 3.963, 6.334], [7.471, 14.071, 8.455], [11.819, 1.814, 13.823], [4.894, 3.73, 8.873], [0.661, 2.513, 3.948], [4.12, 0.991, 6.089], [13.821, 5.538, 13.689], [12.197, 3.652, 10.49], [2.282, 5.264, 1.473], [0.763, 0.033, 11.409], [9.74, 6.129, 8.872], [8.017, 14.206, 4.781], [8.203, 8.4, 5.667], [7.758, 12.222, 12.456], [1.442, 5.137, 10.496]]}}, "notes_on_the_results": {"why_null": "Values of youngs_modulus_gpa, bulk_modulus_gpa and shear_modulus_gpa that aren't known to be sound are left out."}, "run_times": ["melt and quench on a learned NEP in LAMMPS, and an anneal on PET-MAD-S 1.6, 6 runs (100 atoms): 718 to 1,054 s each on 4 vCPUs (Intel Xeon).", "r²SCAN+rVV10 relaxation in our DFT code, 6 runs (100 atoms): 172 to 511 s each on 8 vCPUs (AMD EPYC, Intel Xeon).", "r²SCAN optical spectrum and HSE06 levels in our DFT code, 6 runs (100 atoms): 118 to 199 s each on 16 vCPUs (AMD EPYC, Intel Xeon)."]}